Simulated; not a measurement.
{"formula": "Rb3GdBr2Cl4", "space_group": "C2", "property": "magnetic ground state among collinear orders", "method": {"name": "r²SCAN+rVV10", "program": "dft", "known_error": "On compounds whose moments are Gd's in our tests, it told rightly whether a magnet has a net moment or is an antiferromagnet in 74 of 88, and gave a net moment to 14 of the 68 antiferromagnets. Its competing phases and elements may have used any of our builds. Put on one zero, their energies agreed within 0.13 meV per atom in nine of ten, but about one magnetic run in fifty ended in another state."}, "notes": ["The moments are spins alone, and a site's is that within a sphere whose radius is about 0.4 of its atom's shortest bond.", "The gap of a halide in r²SCAN+rVV10 is typically 25 to 35% too narrow, by our tests."], "caution": "Some of these results are doubtful; see the notes after them.", "values": {"magnetic_order": "ferromagnetic", "kind_of_order_is_decided_in_this_method": false, "net_moment_μB_per_formula_unit": 7.0, "magnetisation_T": 0.21, "site_moments_μB": {"Gd": 6.95}}, "structure": {"cell": {"a": 8.199, "b": 13.464, "c": 7.87, "beta": 114.17}, "sites": [["Rb", "2a", 0, 0, 0], ["Rb", "2a", 0, 0.3142, 0], ["Rb", "2b", 0, 0.84, 0.5], ["Gd", "2a", 0, 0.6474, 0], ["Br", "4c", 0.2301, 0.797, 0.2327], ["Cl", "4c", 0.1836, 0.657, 0.7873], ["Cl", "4c", 0.2264, 0.5064, 0.2056]], "relaxed_in": "r²SCAN+rVV10", "starting_structure": "a calculated one, made by putting other elements into a structure from the Materials Project or the Crystallography Open Database and relaxing it with the learned potential PET-OMat"}, "ground_state": {"method": "r²SCAN+rVV10", "program": "dft", "energy_above_hull_meV_per_atom": 83}, "notes_on_the_results": {"notes": ["The magnetic order is undecided, since the lowest states are too close to rank with confidence. One of them has opposed spins and no net moment, and the values are for another. The spins lie 7.9 Å or more apart and hardly couple, so they would be paramagnetic at all but the lowest temperatures.", "This is the lowest state found from six collinear starts. With the full k-points, and relaxed only where that promised a gain, the best other state, in which the share of Gd–Gd pairs that are opposed is 1/3 at 7.88 Å, lies within 0.1 meV per Gd of it."]}}